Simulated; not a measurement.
{"formula": "ScSI", "space_group": "Pmmn", "property": "the gap's shift by zero-point motion and by warming, and its slope", "method": {"name": "the gap with temperature, starting from the crystal as relaxed in r²SCAN+rVV10", "program": "VASP 6.6.1; our DFT code; the learned potential PET-OMAD", "settings": {"functional": "r2SCAN"}, "run_in": "r²SCAN", "in_general": "Second-order perturbation theory (Allen, Heine and Cardona, non-adiabatic) shifts the ground state's band edges by PBEsol's or r²SCAN's harmonic phonons, corrected for long polar waves. Thermal expansion comes from a learned potential, which relaxes the crystal itself, and its effect from the ground state's method. Anharmonicity, spin–orbit coupling and excitons are omitted. PBE's zero-point shifts mostly lie within 25% of measured ones (Miglio and others, 2020), and slopes are usually too gentle. A run that names no functional takes r²SCAN where the tool allows that for the crystal, and otherwise PBEsol. In our tests on 15 crystals, r²SCAN's zero-point shifts were 40% over measured ones at the median. PBEsol's shifts are ABINIT's or Quantum ESPRESSO 7.5's, with our own pseudopotentials. r²SCAN's are VASP's, from displaced supercells. Our scripts join the sums and work out α, the expansion, supercells' force constants and, outside ABINIT, the longest waves."}, "caution": "Some of these results are doubtful; see the notes after them.", "structure": {"origin_choice": 2, "cell": {"a": 3.901, "b": 5.07, "c": 8.939}, "sites": [["Sc", "2a", 0.25, 0.25, 0.1122], ["S", "2b", 0.25, 0.75, 0.0767], ["I", "2b", 0.25, 0.75, 0.6512]], "relaxed_in": "r²SCAN+rVV10", "starting_structure": "a calculated one, made by putting other elements into a structure from the Materials Project or the Crystallography Open Database and relaxing it with the learned potential PET-OMat"}, "values": {"zero-point_shift_of_the_gap_with_r²SCAN's_phonons_in_meV": null, "shift_of_the_gap_at_300_K_from_the_static_crystal's_with_r²SCAN's_phonons_in_meV": null, "change_of_the_gap_with_temperature_near_300_K_with_r²SCAN's_phonons_in_meV/K": null, "change_of_the_gap_with_temperature_near_300_K_at_a_fixed_lattice_with_r²SCAN's_phonons_in_meV/K": -0.666, "zero-point_shift_of_the_gap_at_a_fixed_lattice_with_r²SCAN's_phonons_in_meV": -177, "shift_of_the_gap_at_300_K_at_a_fixed_lattice_with_r²SCAN's_phonons_in_meV": -302, "band_gap_at_300_K_with_r²SCAN's_phonons_in_eV": null, "Fröhlich_coupling_α_of_the_more_strongly_coupled_carrier_with_r²SCAN's_phonons": 2.1}, "notes_on_the_results": {"notes": ["The gap with temperature, by the non-adiabatic theory of Allen, Heine and Cardona in VASP, with r²SCAN's electrons and harmonic phonons in the ground state's own cell. Between the ground state's band edges this calculation has a gap of 2.02 eV.", "At a fixed lattice, zero-point motion moves the valence edge (at Γ) by +53 meV and the conduction edge (at a point near k = (0.17, 0, 0.5)) by −124, and so the gap by −177. At 300 K these are +89, −212 and −302 meV.", "For comparison, the long-range field of polar phonons alone would bind a hole by 44 meV (α = 1.2, with ⟨√m⟩² = 0.54 electron masses), and an electron by 81 meV (α = 2.1, with ⟨√m⟩² = 1.8 electron masses). That is Fröhlich's αħω, with ε∞ = 5.7, ε₀ = 11.2 and a mean polar phonon of 38 meV. The Born charges and ε∞ are by perturbation theory in our DFT code, with r²SCAN.", "The phonons' mean energy is 22 meV. The atoms' root mean square displacements along one axis at 0 and 300 K are, in pm: S 5.1 and 10.1; Sc 4.8 and 10.2; I 4.7 and 14.3.", "The thermal expansion is by the quasi-harmonic approximation to first order, in the learned potential PET-OMAD, on a structure that the potential relaxed and DFT didn't. Put on the ground state's own cell, it changes the volume by +0.51% at 0 K and +2.42% at 300 K, by which temperature it has changed a by +0.47%, b by +0.21% and c by +1.72%. In r²SCAN+rVV10 that moves the gap by +15 and +56 meV, with a slope of +0.165 meV/K near 300 K. That expansion may be far off, as the learned potential that gives it has no dispersion, which layers, chains and molecules need.", "At a fixed lattice, the gap changes by −0.666 meV/K near 300 K. With the expansion's +15 and +56 meV, its shifts at 0 and 300 K would be −162 and −245 meV, with a slope of −0.501 meV/K, but those totals count as no value.", "The phonons were calculated in one supercell, of 108 atoms and with one wave vector for its electrons, and interpolated to a mesh of 22×16×12, with a correction for longer polar waves. Halving that mesh moves the shifts at 0 and 300 K by 10 and 7 meV, and the slope by 0.01 meV/K. The sum's broadening, of 20 meV, makes the polar phonons' part of the slope a tenth or two too steep. Spin–orbit coupling is left out, which with I can change an edge and its shift."]}, "run_times": {"this_calculation": ["Our DFT code, r²SCAN single point (6 atoms, 80 k-points): 5 s on 4 vCPUs (AMD EPYC).", "Our DFT code, r²SCAN DFPT permittivity and Born charges with their ground state (6 atoms, 80 k-points, further k-points of its own for the field's response): 65 s on 4 vCPUs (Intel Xeon).", "The learned potential PET-OMAD, relaxation, and quasi-harmonic phonons in supercells (6-atom unit cell): 97 s on 4 vCPUs (AMD EPYC).", "Our DFT code, r²SCAN+rVV10 single point, 4 runs (6 atoms, 210 k-points): 8 s each on 4 vCPUs (AMD EPYC), summing to 32 s.", "Our DFT code, r²SCAN+rVV10 single point with band energies, 8 runs (6 atoms, 60 k-points): from 4 s (bands at 10 k-points) to 8 s (bands at 59 k-points) on 4 vCPUs, summing to 48 s."]}}